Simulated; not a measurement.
{"material": "amorphous As₂₂Ge₅Se₅₁S₂₂", "family": "infrared chalcogenide glasses", "design": {"base": "Se", "second": "Ge", "second_percent": 5, "third": "S", "third_percent": 22, "fourth": "As", "fourth_percent": 22}, "nominal_atomic_percent": {"As": 22.0, "Ge": 5.0, "S": 22.0, "Se": 51.0}, "method": "One cell of this glass, which learned potentials quenched from the melt and DFT then relaxed. One cell's values scatter about the glass's. The melts were cooled under a load, which was chosen to bring six trial glasses near their measured densities. So fast a quench leaves more disorder than a real glass has, and the composition may really crystallise or unmix. VASP then calculated the cells in r²SCAN+rVV10 at one k-point, without spin. A cell counts as relaxed if no force is over 0.15 eV/Å. A learned potential proposes how the ions follow a strain or a field, and directions in which it slides are pinned. That can leave one cell's modulus a fifth too high. The moduli are Voigt's averages, an upper bound. Neighbours are counted within 0.4 Å of the sum of their covalent radii but not across four-membered rings, and their means are over the atoms. The mean bond length averages each kind of bond's median. The formation energy is from the elements' crystals and molecules, whose runs had their own cutoff and k-meshes, with no correction. The electrons' responses are plain r²SCAN's. The spectrum is of independent electrons on a finer mesh, with the empty bands raised by HSE06's shift. Tauc's line is fitted where α is 100,000 to 400,000 per cm. The index is at 1550 nm, from that spectrum alone. The index leaves out the defects' absorption, below the Tauc gap or under 0.25 eV in r²SCAN. A nearly gapless cell's index can be a fifth from the others'.", "check_against_measurements": {"summary": "Against measurements on chalcogenide films and glasses, this method's mean error, and its root-mean-square error in a change, were: density 3% low and 4% (32 cases, and 1 with no value); Young's modulus 14% low and 20% (32 cases); index 7% high and 11% (18 cases); dielectric constant κ 4% high and 24% (8 cases, and 2 with no value); Tauc gap 22% low and 29% (27 cases). Over amorphous materials of all sorts, they were 1% high and 2% for 50 bond lengths, and 1% high and 13% for 53 coordination numbers. Between like materials the Tauc gap did no better than predicting no change. There were too few cases to judge dielectric constant κ. No formation energy or thermal conductivity was compared.", "properties": {"density": {"bar": "met", "least_change_taken_as_resolved": "10%"}, "Young's modulus": {"bar": "missed, with an error in a change of 20%, against a bar of 13% and 44% for predicting no change", "least_change_taken_as_resolved": "22%"}, "refractive index": {"bar": "missed, with an error in a change of 11%, against a bar of 3.5% and 22% for predicting no change", "least_change_taken_as_resolved": "13%"}, "mean bond length": {"bar": "missed, with an error in a change of 2.7% among films, against a bar of 2% and 22% for predicting no change", "least_change_taken_as_resolved": "4%"}, "mean coordination number": {"bar": "missed, with an error in a change of 13% (15% among films), against a bar of 10% and 69% for predicting no change", "least_change_taken_as_resolved": "17%"}}, "failed": {"Tauc gap, between like materials": "an error in a change of 29%, against a bar of 9% and 24% for predicting no change"}}, "atoms_in_the_cell": {"As": 22, "Ge": 5, "S": 22, "Se": 51}, "density_g_per_cm3": 3.825, "youngs_modulus_gpa": 11.963, "mean_coordination": 2.32, "mean_bond_length_angstrom": 2.347, "formation_energy_ev_per_atom": -0.031, "static_dielectric_constant": 8.037, "refractive_index": 2.527, "tauc_gap_ev": 1.722, "bulk_modulus_gpa": 10.095, "shear_modulus_gpa": 4.592, "electronic_dielectric_constant": 6.193, "hse06_gap_between_levels_at_gamma_ev": 1.859, "failures": [], "structure_from_the_learned_potential": {"cubic_cell_side_angstrom": 14.236, "positions_angstrom": {"As": [[8.722, 2.335, 5.5], [2.32, 10.997, 2.143], [9.831, 12.894, 2.399], [12.791, 10.412, 1.185], [9.229, 11.687, 9.727], [1.984, 13.727, 12.252], [12.089, 11.148, 11.971], [10.069, 5.423, 7.471], [11.305, 5.395, 1.849], [9.02, 2.995, 10.756], [3.575, 3.802, 12.083], [8.728, 4.255, 0.156], [1.387, 6.057, 3.868], [4.677, 3.403, 1.991], [6.963, 12.122, 6.982], [13.869, 13.742, 3.335], [11.822, 5.482, 11.7], [5.639, 6.75, 12.575], [4.7, 0.43, 14.062], [0.275, 3.61, 2.057], [2.385, 7.319, 7.117], [11.053, 8.414, 6.344]], "Ge": [[0.006, 6.853, 9.817], [13.835, 9.595, 4.302], [7.0, 5.56, 9.589], [7.183, 13.278, 0.93], [3.881, 12.254, 10.467]], "S": [[8.603, 5.215, 11.096], [6.445, 13.558, 13.087], [0.263, 12.896, 10.901], [0.499, 11.671, 0.984], [13.837, 4.687, 3.986], [3.1, 11.692, 12.463], [12.779, 8.56, 9.785], [5.0, 5.652, 1.687], [5.949, 10.633, 8.391], [13.642, 1.06, 5.008], [11.223, 13.149, 7.331], [10.557, 9.52, 4.424], [12.52, 0.802, 1.977], [3.46, 0.21, 10.682], [8.995, 13.271, 4.52], [6.419, 2.922, 3.389], [4.628, 7.543, 7.081], [9.979, 6.18, 0.168], [6.028, 11.636, 10.188], [8.868, 0.417, 1.328], [10.191, 0.678, 4.881], [9.408, 13.908, 10.209]], "Se": [[7.756, 1.389, 7.514], [5.47, 1.143, 7.156], [0.561, 2.272, 11.851], [12.26, 3.847, 9.932], [1.436, 0.972, 5.855], [2.228, 7.543, 9.505], [7.099, 6.045, 2.283], [9.737, 10.592, 11.798], [11.35, 11.34, 8.533], [5.258, 13.404, 5.864], [0.89, 12.99, 8.807], [1.864, 3.52, 10.325], [13.401, 5.136, 8.324], [5.365, 9.092, 13.09], [12.382, 0.467, 8.426], [6.853, 4.876, 4.299], [12.89, 4.326, 0.403], [3.199, 4.763, 4.922], [9.964, 2.658, 12.905], [5.499, 3.661, 9.701], [10.342, 6.384, 5.28], [4.949, 9.115, 1.148], [2.551, 1.796, 3.964], [5.954, 7.535, 10.296], [11.205, 12.854, 13.514], [13.617, 8.408, 2.263], [7.686, 5.865, 7.354], [12.744, 9.267, 13.346], [12.882, 0.274, 14.125], [3.3, 6.136, 12.593], [1.862, 5.398, 1.614], [1.841, 0.042, 2.492], [4.748, 7.836, 4.904], [1.612, 10.779, 4.482], [5.194, 13.856, 2.061], [13.489, 8.214, 6.176], [14.078, 6.138, 12.049], [4.872, 10.158, 4.671], [8.189, 11.27, 1.611], [7.159, 10.519, 5.222], [9.841, 3.48, 2.144], [11.0, 7.348, 10.352], [10.511, 3.114, 6.887], [2.625, 8.718, 1.417], [2.254, 4.884, 7.047], [5.74, 2.669, 14.182], [2.661, 11.401, 8.62], [6.711, 2.151, 11.055], [1.921, 2.803, 13.726], [12.028, 11.167, 4.488], [11.538, 14.209, 10.615]]}}, "structure_relaxed_by_dft": {"cubic_cell_side_angstrom": 14.306, "positions_angstrom": {"As": [[8.494, 2.287, 5.833], [2.368, 10.991, 2.198], [9.944, 13.027, 2.478], [12.911, 10.475, 1.211], [9.532, 11.848, 9.736], [1.929, 13.498, 12.37], [12.322, 11.304, 12.1], [9.862, 5.59, 7.451], [11.353, 5.413, 1.766], [8.959, 2.968, 10.719], [3.348, 3.631, 11.979], [8.753, 4.228, 0.08], [1.532, 6.071, 3.705], [4.718, 3.356, 2.193], [7.018, 11.951, 7.153], [13.984, 13.918, 3.571], [11.904, 5.547, 11.675], [5.489, 6.594, 12.587], [4.461, 0.062, 0.174], [0.302, 3.571, 1.985], [2.333, 7.575, 7.025], [11.121, 8.435, 6.269]], "Ge": [[14.179, 7.123, 9.73], [13.983, 9.617, 4.333], [6.9, 5.543, 9.538], [7.204, 13.265, 1.115], [4.042, 12.29, 10.591]], "S": [[8.609, 5.233, 10.942], [6.243, 13.421, 13.414], [0.392, 13.022, 10.684], [0.524, 11.809, 1.194], [14.044, 4.735, 3.909], [2.978, 11.444, 12.377], [12.626, 8.757, 9.901], [4.98, 5.617, 1.757], [6.028, 10.529, 8.665], [13.623, 1.301, 5.098], [11.335, 13.433, 7.365], [10.729, 9.579, 4.355], [12.604, 0.822, 2.125], [3.614, 0.13, 11.161], [9.098, 13.427, 4.604], [6.799, 2.885, 2.959], [4.588, 7.733, 7.098], [10.033, 6.143, 0.069], [6.195, 11.628, 10.398], [8.913, 0.371, 1.305], [10.096, 0.892, 4.93], [9.604, 14.073, 10.34]], "Se": [[7.757, 0.958, 7.709], [5.481, 0.785, 7.254], [0.08, 2.609, 11.892], [12.325, 4.01, 9.8], [1.268, 1.4, 6.092], [2.038, 7.973, 9.381], [7.084, 6.092, 2.284], [10.002, 10.708, 11.8], [11.656, 11.615, 8.563], [5.346, 13.137, 5.905], [1.335, 13.403, 8.764], [1.613, 3.389, 10.264], [13.269, 5.471, 8.203], [5.27, 8.963, 13.077], [12.47, 0.714, 8.411], [7.106, 4.696, 4.179], [13.02, 4.415, 0.35], [3.305, 4.885, 5.025], [9.96, 2.674, 12.879], [5.614, 3.504, 9.493], [10.291, 6.444, 5.234], [4.933, 9.051, 1.072], [2.497, 2.034, 4.187], [5.787, 7.45, 10.328], [11.399, 12.98, 13.68], [13.741, 8.468, 2.266], [7.482, 6.007, 7.293], [13.027, 9.396, 13.406], [13.024, 0.32, 0.042], [3.157, 6.009, 12.536], [2.001, 5.233, 1.482], [1.96, 0.051, 2.93], [4.895, 7.772, 4.915], [1.749, 10.686, 4.548], [5.295, 13.815, 2.395], [13.572, 8.138, 6.125], [14.127, 6.29, 11.936], [5.37, 10.024, 4.429], [8.34, 11.315, 1.764], [7.464, 10.35, 5.434], [9.94, 3.45, 2.025], [10.933, 7.417, 10.399], [10.315, 3.246, 7.056], [2.589, 8.724, 1.41], [2.101, 5.12, 7.014], [5.223, 2.431, 0.01], [3.008, 11.716, 8.543], [6.664, 2.332, 11.241], [1.84, 2.507, 13.555], [12.201, 11.219, 4.521], [11.696, 0.233, 10.656]]}}, "run_times": ["melt and quench on a learned NEP in LAMMPS, and an anneal on PET-MAD-S 1.6, 6 runs (100 atoms): 1,164 to 1,824 s each on 4 vCPUs (AMD EPYC).", "r²SCAN+rVV10 relaxation in VASP, 6 runs (100 atoms): 330 to 3,614 s each on 16 vCPUs (AMD EPYC, Intel Xeon).", "r²SCAN response to a field in VASP, 3 runs (100 atoms): 2,014 to 2,314 s each on 16 vCPUs (AMD EPYC).", "r²SCAN+rVV10 force constants in VASP, 3 runs (100 atoms): 686 to 821 s each on 16 vCPUs (AMD EPYC, Intel Xeon).", "r²SCAN+rVV10 elastic constants in VASP, 5 runs (100 atoms): 675 to 1,625 s each on 16 vCPUs (AMD EPYC).", "HSE06 levels in VASP, 4 runs (100 atoms): 236 to 251 s each on 16 vCPUs (AMD EPYC).", "r²SCAN optical spectrum in VASP, 4 runs (100 atoms): 479 to 928 s each on 16 vCPUs (AMD EPYC).", "r²SCAN+rVV10 elastic constants in VASP, with no result: 733 s on 16 vCPUs (AMD EPYC).", "r²SCAN response to a field in VASP, with no result: 111 s on 16 vCPUs (AMD EPYC)."]}